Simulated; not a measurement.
{"subject": "A step of wet etching: the Ga–O bond of GaCl₂(H₂O)–OGa(OH)₂(H₂O), attacked in water by F⁻, with 3 further water molecules", "context": "The cluster is a free molecule that stands for one site of Ga₂O₃, with no lattice to hold it. A metal starts with at most four neighbours here, fewer than it has in many solids, and so may react far more easily than its film. Its levels include its uptake of water, which is taken to be fast, so they aren't like for like with a nonmetal's. It can take up only the case's own few waters, which it shares with any second metal, so it may still have too few. The etchant is met in ammonium fluoride and buffered HF. Clusters and etchants are crossed systematically, so this needn't be a workable etch, and one step's rate isn't a film's etch rate.", "cluster_smiles": "[OH][Ga]([OH])(<-[OH2])[O:2][Ga:1](<-[OH2])([Cl])[Cl]", "etchant_smiles": "[F-:3]", "numbered_atoms": "1 is the centre, 2 leaves it, and 3 or an atom like it attacks. Protons on N, O, S and halogens are free to move, so the names are of the starting forms.", "total_charge": -1, "method": {"search": "A learned potential (OrbMol-v2), with a correction for the solvent that we fitted to DFT, searched at random for the complexes, intermediates and saddles, with protons passing directly or by way of the other molecules. It kept only paths on which the named etchant breaks the named bond, though a water may bind the centre too, and which leave the cluster's other bonds whole. So an attack by another of the molecules, on another bond or on a capping group may be faster. It also left out structures with a further bridge to a metal, which can be much lower. Most of that search ran on a quicker network that we taught to copy the potential, which then refined the lowest. A second search tried more of the waters on each metal, and other ways of sharing them and their protons, at the minima and saddles of the likelier paths, and a third did so again at those that then seemed to decide the barrier. DFT converged those that seemed clearly lower, and ωB97M-V chose among them. B3LYP-D4 binds each of a metal's ligands about 10 kJ/mol more weakly than ωB97M-V. That, and its liking for H₃O⁺, were then allowed for in choosing those forms, the paths and the side wells. All structures are closed shells, so no path by way of radicals, or of the solid's own electrons and holes, was searched.", "structures_and_vibrations": "B3LYP-D4 in PySCF, in a C-PCM continuum of water with SMD's radii (but at least 2 Å for metals), then converged the lowest candidates, followed each saddle downhill to both its ends by relaxations in short steps, and gave the vibrations, by differences of its forces. Its basis is def2-SVP on H to F, and def2-TZVP on heavier atoms without the main groups' f functions, with diffuse functions on N, chalcogens and halogens. Every structure, vibration and energy here is from DFT or beyond. ", "energies": "Final energies are single points by PySCF, in the def2-TZVPD basis with density fitting, in SMD's continuum of water at 25 °C, with SMD18's radii for Br and I and at least 2 Å for each metal. Elements past Kr have def2's scalar-relativistic core potentials, and there is no other relativity, no spin–orbit coupling and no counterpoise correction. The second continuum is C-PCM, with 1.2 times the van der Waals radii (1.32 Å for H, and at least 2.4 Å for metals) and no surface tensions. The values in a vacuum are on the same structures. There most ions with two or more negative charges don't bind their last electrons, which only the basis holds in. CCSD(T) is a composite estimate of its basis limit in a vacuum, with ωB97M-V's solvation energy added: Hartree–Fock in quadruple zeta, MP2's correlation extrapolated from triple and quadruple zeta (both by PySCF), and Psi4's DLPNO-CCSD(T) less its local MP2 in triple zeta, with its normal cut-offs, but for a tight one on pairs and looser ones on triples. The bases are jun-cc-pV(n+d)Z for H, B to F and Al to Cl, cc-pwCVnZ for the d block, and aug-cc-pwCVnZ less its highest diffuse shell for the heavier p block, with core potentials from Cu on. The d block's outer cores and the heavier p block's d shells are correlated, and other cores are frozen. On 14 small reactions of ours, the local approximation was 0.014 eV (0.6% of their mean size) from canonical CCSD(T) on average, and at most 0.04 eV (3%), and bound every complex a little too weakly.", "charges_and_bond_orders": "Charges, Wiberg's bond orders (both in intrinsic atomic orbitals) and frontier levels are ωB97M-V's in SMD. Atoms are numbered by their lines in that point's own structure, and angles are in degrees.", "free_energies": "A free energy adds to each method's energy the zero-point and thermal terms of a rigid rotor and harmonic oscillator, with Grimme's free-rotor entropy for soft modes, at 1 mol/L. Each state is the lowest arrangement that was found for it, with no symmetry number or entropy of conformers, so values are for one bond. Changes of conformer and of hydrogen bonds, the moves of protons away from an intermediate's centre or within the reactants' and products' complexes, and a metal's uptake of water are all taken to be fast.", "barriers_and_rates": "The barrier is the largest rise in free energy along the path, from the separate reactants, their complex, or any intermediate that is reached before that rise's top. B3LYP-D4, with estimated thermal terms, judges which minima off the path are so reached. But where such a minimum seemed deep enough to raise the barrier, and its way in lay within about 30 kJ/mol of that top, ωB97M-V at 25 °C settles it for all methods. Every method's barrier is along the path that is lowest by ωB97M-V, which needn't be its own lowest. Rates are Eyring's, with no tunnelling or recrossing. The continuum is that of pure water at 25 °C at every temperature, which is a rough stand-in for a hot or concentrated bath, and its own entropy is counted in the energy. Bringing molecules together costs a gas's entropy here, so a barrier from the separate reactants probably grows too fast with temperature, by roughly 15 kJ/mol in 100 K, and these rates give no reliable activation energy."}, "known_errors": "These calculations missed their check against measurements, in every method. On 31 measured rates of molecules in water, ωB97M-V's barriers are 13 kJ/mol (17%) off on average, which is over a hundredfold in rate. It orders 49 of 53 clearly different pairs of molecules' rates rightly, but its differences are about as far off as the measured ones are large. Against 19 etch rates of Si, Ge and their compounds, each taken as one site's barrier, it's 27 kJ/mol (30%) off, and orders only 16 of 21 clear pairs rightly, so it doesn't predict selectivities. Its 22 activation energies are 30 kJ/mol (51%) too low on average. No molecule tested an oxidation, fluoride's attack on Si, or any bond of Si or Ge but Si–O, and nothing tested HfO₂, ZrO₂, a low-k film or any III–V compound but AlN. For metals, ωB97M-V's barriers are 15 kJ/mol (29%) too low on average for eight exchanges on dissolved Al and Ga. Against nine etch rates of metals' oxides they are 44 (54%) too low, and order only 8 of 14 clear pairs rightly. In our own tests, three new searches in place of the one, with an earlier and less thorough way of following them up, moved 102 barriers by 4 kJ/mol (6%) on average, 13 of them by over 10, and by at most 26. Converging and vibrating the structures again in a triple-zeta basis on every atom moved 21 smaller cases' barriers by 1.2 kJ/mol (1.4%) on average, and by at most 4. The forces leave out the grid's response. Adding it, on a finer grid, moved 34 structures' free energies by 0.3 kJ/mol on average (0.4% of a typical barrier), and by at most 3.", "separate_reactants": {"about": "The zero of every level is the cluster alone at 1 mol/L, and the etchant together with its waters at 1 mol/L, each in the continuum. The cluster's form has OH(Ga) and OH(Ga)(Ga) in place of the named form's O(Ga)(Ga) and OH₂(Ga), since none was found that is clearly lower by ωB97M-V. Its metal has taken up no more water there, so the other levels include any that it then binds.", "cluster": {"centre": "Ga6", "centre's_charge": 1.1, "centre's_neighbours": [{"atoms": "Ga6–O5", "group": "OH(Ga), which leaves", "length_ang": 1.914, "bond_order": 0.47, "charge": -0.81, "hydrogen_bonds_accepted": 0}, {"atoms": "Ga6–O7", "group": "OH", "length_ang": 1.854, "bond_order": 0.61, "charge": -0.85, "hydrogen_bonds_accepted": 1, "angle_from_the_leaving_atom": 99}, {"atoms": "Ga6–Cl8", "group": "Cl", "length_ang": 2.198, "bond_order": 0.85, "charge": -0.41, "hydrogen_bonds_accepted": 0, "angle_from_the_leaving_atom": 108}, {"atoms": "Ga6–Cl9", "group": "Cl", "length_ang": 2.2, "bond_order": 0.84, "charge": -0.41, "hydrogen_bonds_accepted": 0, "angle_from_the_leaving_atom": 109}], "highest_filled_eV": -10.901, "lowest_empty_eV": 0.189}, "etchant_with_its_waters": {"molecules": "F⁻ + 3 H₂O", "highest_filled_eV": -11.043, "imaginary_modes_counted_as_real_per_cm": ["44i"]}}, "mechanism": "binding first: the metal takes a new group, beside its waters or in place of one, and the bond breaks afterwards", "lowest_path_found": [{"point": "the reactants' complex", "molecules": "Ga₂H₆O₅Cl₂ + F⁻ + 3 H₂O", "free_energy_at_25_C_kJ_per_mol": {"ωB97M-V": 0.2, "PBE0-D3(BJ)": -7.1, "r²SCAN-D4": -15.9, "LC-ωPBE-D3(BJ)": 3.6, "ωB97M-V in C-PCM": -18.4}, "energy_without_thermal_terms_by_ωB97M-V_kJ_per_mol": -87.7, "centre": "Ga6", "centre's_charge": 1.07, "centre's_neighbours": [{"atoms": "Ga6–O5", "group": "OH(Ga), which leaves", "length_ang": 1.877, "bond_order": 0.53, "charge": -0.84, "hydrogen_bonds_accepted": 0}, {"atoms": "Ga6–O7", "group": "OH₂", "length_ang": 1.904, "bond_order": 0.51, "charge": -0.75, "hydrogen_bonds_accepted": 0, "angle_from_the_leaving_atom": 106}, {"atoms": "Ga6–Cl8", "group": "Cl", "length_ang": 2.191, "bond_order": 0.86, "charge": -0.39, "hydrogen_bonds_accepted": 0, "angle_from_the_leaving_atom": 111}, {"atoms": "Ga6–Cl9", "group": "Cl", "length_ang": 2.195, "bond_order": 0.86, "charge": -0.4, "hydrogen_bonds_accepted": 0, "angle_from_the_leaving_atom": 110}]}, {"point": "saddle 1", "what": "Between the two ends of its descents, Ga6–F10 forms.", "unstable_mode_per_cm": "109i", "that_mode_mostly_changes": ["Ga6–F10"], "free_energy_at_25_C_kJ_per_mol": {"ωB97M-V": 15.4, "PBE0-D3(BJ)": 15.3, "r²SCAN-D4": 2.6, "LC-ωPBE-D3(BJ)": 22.7, "ωB97M-V in C-PCM": -5.7}, "energy_without_thermal_terms_by_ωB97M-V_kJ_per_mol": -71.4, "centre": "Ga6", "centre's_charge": 1.04, "centre's_neighbours": [{"atoms": "Ga6–O5", "group": "OH(Ga), which leaves", "length_ang": 1.907, "bond_order": 0.49, "charge": -0.83, "hydrogen_bonds_accepted": 0}, {"atoms": "Ga6–O7", "group": "OH", "length_ang": 1.846, "bond_order": 0.65, "charge": -0.88, "hydrogen_bonds_accepted": 1, "angle_from_the_leaving_atom": 121}, {"atoms": "Ga6–Cl8", "group": "Cl", "length_ang": 2.214, "bond_order": 0.83, "charge": -0.42, "hydrogen_bonds_accepted": 0, "angle_from_the_leaving_atom": 110}, {"atoms": "Ga6–Cl9", "group": "Cl", "length_ang": 2.277, "bond_order": 0.71, "charge": -0.47, "hydrogen_bonds_accepted": 1, "angle_from_the_leaving_atom": 98}, {"atoms": "Ga6–F10", "group": "F", "length_ang": 2.584, "bond_order": 0.14, "charge": -0.67, "hydrogen_bonds_accepted": 2, "angle_from_the_leaving_atom": 80}]}, {"point": "intermediate 1", "what": "an intermediate with the bond whole, and a new group other than water on the metal", "molecules": "Ga₂H₄O₄Cl₂F⁻ + 4 H₂O", "free_energy_at_25_C_kJ_per_mol": {"ωB97M-V": -18.4, "PBE0-D3(BJ)": -20.6, "r²SCAN-D4": -27.5, "LC-ωPBE-D3(BJ)": -9.5, "ωB97M-V in C-PCM": -42.1}, "energy_without_thermal_terms_by_ωB97M-V_kJ_per_mol": -103.2, "centre": "Ga6", "centre's_charge": 1.11, "centre's_neighbours": [{"atoms": "Ga6–O5", "group": "OH(Ga), which leaves", "length_ang": 1.871, "bond_order": 0.54, "charge": -0.84, "hydrogen_bonds_accepted": 0}, {"atoms": "Ga6–Cl8", "group": "Cl", "length_ang": 2.203, "bond_order": 0.83, "charge": -0.4, "hydrogen_bonds_accepted": 0, "angle_from_the_leaving_atom": 109}, {"atoms": "Ga6–Cl9", "group": "Cl", "length_ang": 2.194, "bond_order": 0.85, "charge": -0.41, "hydrogen_bonds_accepted": 0, "angle_from_the_leaving_atom": 111}, {"atoms": "Ga6–F10", "group": "F", "length_ang": 1.83, "bond_order": 0.53, "charge": -0.61, "hydrogen_bonds_accepted": 1, "angle_from_the_leaving_atom": 107}]}, {"point": "saddle 2", "what": "Between the two ends of its descents, Ga6–O5 breaks.", "unstable_mode_per_cm": "67i", "that_mode_mostly_changes": ["O5–Ga6"], "free_energy_at_25_C_kJ_per_mol": {"ωB97M-V": 7.0, "PBE0-D3(BJ)": 10.1, "r²SCAN-D4": -3.0, "LC-ωPBE-D3(BJ)": 21.0, "ωB97M-V in C-PCM": -19.3}, "energy_without_thermal_terms_by_ωB97M-V_kJ_per_mol": -82.8, "centre": "Ga6", "centre's_charge": 1.08, "centre's_neighbours": [{"atoms": "Ga6–O5", "group": "OH(Ga), which leaves", "length_ang": 2.652, "bond_order": 0.14, "charge": -0.83, "hydrogen_bonds_accepted": 1}, {"atoms": "Ga6–O7", "group": "OH", "length_ang": 1.858, "bond_order": 0.61, "charge": -0.86, "hydrogen_bonds_accepted": 1, "angle_from_the_leaving_atom": 78}, {"atoms": "Ga6–Cl8", "group": "Cl", "length_ang": 2.218, "bond_order": 0.81, "charge": -0.43, "hydrogen_bonds_accepted": 0, "angle_from_the_leaving_atom": 79}, {"atoms": "Ga6–Cl9", "group": "Cl", "length_ang": 2.271, "bond_order": 0.75, "charge": -0.48, "hydrogen_bonds_accepted": 0, "angle_from_the_leaving_atom": 177}, {"atoms": "Ga6–F10", "group": "F", "length_ang": 1.841, "bond_order": 0.51, "charge": -0.6, "hydrogen_bonds_accepted": 2, "angle_from_the_leaving_atom": 79}]}, {"point": "the products' complex", "molecules": "GaH₅O₄ + GaHOCl₂F⁻ + 3 H₂O", "free_energy_at_25_C_kJ_per_mol": {"ωB97M-V": -7.4, "PBE0-D3(BJ)": -10.8, "r²SCAN-D4": -19.1, "LC-ωPBE-D3(BJ)": 1.7, "ωB97M-V in C-PCM": -26.4}, "energy_without_thermal_terms_by_ωB97M-V_kJ_per_mol": -95.9, "centre": "Ga6", "centre's_charge": 1.1, "centre's_neighbours": [{"atoms": "Ga6–O5", "group": "OH(Ga), which leaves", "length_ang": 4.007, "bond_order": 0, "charge": -0.89, "hydrogen_bonds_accepted": 1}, {"atoms": "Ga6–O7", "group": "OH", "length_ang": 1.846, "bond_order": 0.63, "charge": -0.86, "hydrogen_bonds_accepted": 1}, {"atoms": "Ga6–Cl8", "group": "Cl", "length_ang": 2.214, "bond_order": 0.8, "charge": -0.42, "hydrogen_bonds_accepted": 1}, {"atoms": "Ga6–Cl9", "group": "Cl", "length_ang": 2.206, "bond_order": 0.84, "charge": -0.42, "hydrogen_bonds_accepted": 0}, {"atoms": "Ga6–F10", "group": "F", "length_ang": 1.841, "bond_order": 0.51, "charge": -0.59, "hydrogen_bonds_accepted": 2}]}], "barrier": {"at_25_C_kJ_per_mol": {"ωB97M-V": 25.4, "PBE0-D3(BJ)": 30.6, "r²SCAN-D4": 24.5, "LC-ωPBE-D3(BJ)": 30.5, "ωB97M-V in C-PCM": 22.9}, "range_over_the_methods_kJ_per_mol": 7.7, "that_range_as_percent_of_ωB97M-V's_barrier": 30, "by_ωB97M-V_it_runs": "from intermediate 1 to saddle 2", "its_parts_by_ωB97M-V_kJ_per_mol": {"energy_in_a_vacuum": 13.5, "the_continuum": 6.8, "zero_point_energy": 0.9, "thermal_enthalpy": -3.1, "minus_T_times_entropy": 7.2}, "the_same_rise_by_the_structures'_B3LYP-D4_kJ_per_mol": 32.7}, "rates": [{"celsius": 25, "barrier_by_ωB97M-V_kJ_per_mol": 25.4, "log10_of_the_rate_per_second_with_1_mol_per_L_of_etchant": {"ωB97M-V": 8.3, "PBE0-D3(BJ)": 7.4, "r²SCAN-D4": 8.5, "LC-ωPBE-D3(BJ)": 7.5, "ωB97M-V in C-PCM": 8.8}}, {"celsius": 80, "barrier_by_ωB97M-V_kJ_per_mol": 29.1, "log10_of_the_rate_per_second_with_1_mol_per_L_of_etchant": {"ωB97M-V": 8.6, "PBE0-D3(BJ)": 8.2, "r²SCAN-D4": 9.1, "LC-ωPBE-D3(BJ)": 7.5, "ωB97M-V in C-PCM": 9.3}}], "other_minima": [{"point": "intermediate 2", "what": "an intermediate with the bond whole, and a new group other than water on the metal", "molecules": "Ga₂H₄O₄Cl₂F⁻ + 4 H₂O", "free_energy_at_25_C_kJ_per_mol": {"ωB97M-V": -7.4, "PBE0-D3(BJ)": -11.5, "r²SCAN-D4": -19.4, "LC-ωPBE-D3(BJ)": 0.4, "ωB97M-V in C-PCM": -32.9}, "energy_without_thermal_terms_by_ωB97M-V_kJ_per_mol": -91.3, "centre": "Ga6", "centre's_charge": 1.08, "centre's_neighbours": [{"atoms": "Ga6–O5", "group": "O(Ga), which leaves", "length_ang": 1.801, "bond_order": 0.74, "charge": -1.0, "hydrogen_bonds_accepted": 0}, {"atoms": "Ga6–Cl8", "group": "Cl", "length_ang": 2.223, "bond_order": 0.81, "charge": -0.44, "hydrogen_bonds_accepted": 0, "angle_from_the_leaving_atom": 111}, {"atoms": "Ga6–Cl9", "group": "Cl", "length_ang": 2.236, "bond_order": 0.76, "charge": -0.44, "hydrogen_bonds_accepted": 1, "angle_from_the_leaving_atom": 116}, {"atoms": "Ga6–F10", "group": "F", "length_ang": 1.851, "bond_order": 0.5, "charge": -0.62, "hydrogen_bonds_accepted": 1, "angle_from_the_leaving_atom": 111}]}], "ways_into_side_wells": [{"from": "intermediate 1", "to": "intermediate 2", "point": "saddle 3", "what": "Between the two ends of its descents, H22 moves from O5 to O7 and H25 moves from O7 to O13.", "unstable_mode_per_cm": "644i", "that_mode_mostly_changes": ["O13–H25", "O7–H25"], "free_energy_at_25_C_kJ_per_mol": {"ωB97M-V": 6.1, "PBE0-D3(BJ)": -5.0, "r²SCAN-D4": -18.0, "LC-ωPBE-D3(BJ)": 7.9, "ωB97M-V in C-PCM": -19.1}, "energy_without_thermal_terms_by_ωB97M-V_kJ_per_mol": -67.9, "centre": "Ga6", "centre's_charge": 1.08, "centre's_neighbours": [{"atoms": "Ga6–O5", "group": "O(Ga), which leaves", "length_ang": 1.821, "bond_order": 0.66, "charge": -0.96, "hydrogen_bonds_accepted": 1}, {"atoms": "Ga6–Cl8", "group": "Cl", "length_ang": 2.225, "bond_order": 0.78, "charge": -0.43, "hydrogen_bonds_accepted": 0, "angle_from_the_leaving_atom": 112}, {"atoms": "Ga6–Cl9", "group": "Cl", "length_ang": 2.213, "bond_order": 0.82, "charge": -0.43, "hydrogen_bonds_accepted": 0, "angle_from_the_leaving_atom": 112}, {"atoms": "Ga6–F10", "group": "F", "length_ang": 1.846, "bond_order": 0.51, "charge": -0.62, "hydrogen_bonds_accepted": 1, "angle_from_the_leaving_atom": 109}], "other_changing_bonds": [{"atoms": "O5–H22", "length_ang": 1.411, "bond_order": 0.24}, {"atoms": "O7–H22", "length_ang": 1.07, "bond_order": 0.58}, {"atoms": "O7–H25", "length_ang": 1.175, "bond_order": 0.46}, {"atoms": "O13–H25", "length_ang": 1.248, "bond_order": 0.39}]}], "net_reaction": {"about": "That bond's reaction with the neutral reagent, between separate molecules in the continuum with no explicit water, each at 1 mol/L but for water, which is pure. The form of [OH][Ga]([OH])(<-[OH2])[O][Ga](<-[OH2])([Cl])[Cl] that is used has OH(Ga) and OH(Ga)(Ga) in place of the named form's O(Ga)(Ga) and OH₂(Ga), since none was found that is clearly lower by ωB97M-V. Against eight measured equilibria, ωB97M-V's net reactions are 28 kJ/mol (109%) too favourable for the four in which HF replaces a borate's OH, and 6 (47%) off on average for the rest. Against the NBS tables (Wagman et al., J. Phys. Chem. Ref. Data 11, Suppl. 2, 1982), ωB97M-V in SMD hydrates a lone HF 14 kJ/mol (43%) too weakly, and a water 4 kJ/mol (16%) too strongly, which by itself makes the side with HF too high.", "smiles": "F + [OH][Ga]([OH])(<-[OH2])[O][Ga](<-[OH2])([Cl])[Cl] >> [OH2]->[Ga]([F])([Cl])[Cl] + [OH][Ga]([OH])([OH])<-[OH2]", "free_energy_at_25_C_kJ_per_mol": {"ωB97M-V": 4.3, "PBE0-D3(BJ)": 11.5, "r²SCAN-D4": 7.7, "LC-ωPBE-D3(BJ)": 8.0, "CCSD(T)": 5.3, "ωB97M-V in C-PCM": 15.6}, "energy_without_thermal_terms_by_ωB97M-V_kJ_per_mol": 20.6}, "other_saddles_or_held_points": {"about": "These are the structures' own B3LYP-D4 energies, with no thermal terms, above the reactants' complex. None is on the paths above.", "list": [{"between": ["the reactants' complex", "intermediate 2"], "is_a_saddle": true, "energy_kJ_per_mol": 48.4, "changing_bonds_ang": ["Ga–F 2.35"]}]}, "starts_in_the_search": 11938, "series": ["MCl₂(H₂O)–OM(OH)₂(H₂O), in which what changes is the element M", "GaCl₂(H₂O)–OGa(OH)₂(H₂O) with each etchant"], "structures_ang": {"the separate cluster": ["O 1.676 0.951 2.424", "Ga 1.214 0.053 0.914", "O 1.095 1.254 -0.623", "O 2.348 -1.328 0.574", "O -0.640 -0.435 0.905", "Ga -1.889 -0.538 -0.542", "O -1.164 0.769 -1.640", "Cl -3.871 -0.011 0.248", "Cl -1.831 -2.561 -1.403", "H 1.085 1.699 2.597", "H 0.214 1.114 -1.157", "H -0.931 -0.863 1.729", "H 2.061 -1.847 -0.192", "H 1.839 1.193 -1.247", "H -1.203 0.550 -2.585"], "the reactants' complex": ["O 0.139 0.041 -2.412", "Ga 1.147 1.042 -1.227", "O 0.049 2.459 -0.758", "O 2.873 1.457 -1.717", "O 1.425 -0.037 0.347", "Ga 0.792 0.283 2.085", "O -1.072 -0.104 2.030", "Cl 1.091 2.378 2.653", "Cl 1.712 -1.137 3.482", "F -1.476 -2.228 0.912", "O -2.204 -0.830 -1.296", "O -2.210 1.427 0.298", "O 0.890 -2.553 -0.108", "H -1.344 -0.581 -1.719", "H 0.487 3.086 -0.163", "H 1.410 -3.156 0.444", "H 2.893 2.002 -2.517", "H 1.301 -1.021 0.135", "H -1.257 -1.049 1.595", "H -1.958 -1.409 -0.538", "H -2.356 0.681 -0.336", "H -1.562 0.556 1.415", "H -1.409 1.888 -0.073", "H -0.021 -2.535 0.298", "H 0.659 -0.662 -2.829"], "saddle 1": ["O -1.756 0.907 0.535", "Ga -0.078 1.854 0.519", "O 0.365 2.280 2.240", "O -0.370 3.185 -0.693", "O 1.169 0.571 -0.135", "Ga 1.489 -1.175 0.561", "O 0.080 -2.289 0.988", "Cl 3.288 -2.043 -0.396", "Cl 2.150 -0.562 2.652", "F 0.244 -1.761 -1.625", "O -2.015 -0.565 -1.563", "O -1.775 -0.948 2.357", "O 1.260 0.282 -2.764", "H -1.134 -1.050 -1.621", "H 0.910 1.573 2.625", "H 2.159 0.115 -3.085", "H 0.405 3.758 -0.799", "H 1.254 0.592 -1.135", "H -0.308 -2.511 0.123", "H -1.898 0.358 -0.317", "H -2.077 -0.039 -2.375", "H -1.071 -1.503 1.910", "H -1.380 -0.655 3.192", "H 0.900 -0.612 -2.492", "H -1.811 0.238 1.298"], "intermediate 1": ["O -0.761 1.743 1.203", "Ga 0.055 1.817 -0.459", "O 1.061 3.316 -0.823", "O -1.302 1.575 -1.689", "O 1.266 0.316 -0.564", "Ga 2.741 -0.004 0.542", "O 0.112 -1.952 -1.103", "Cl 3.666 1.926 1.057", "Cl 4.118 -1.426 -0.405", "F 2.108 -0.759 2.084", "O -0.068 -2.414 1.616", "O -2.135 -0.605 1.420", "O -2.385 -0.837 -1.380", "H -0.118 1.846 1.922", "H 1.910 3.295 -0.354", "H -3.132 -1.002 -1.974", "H -1.005 1.746 -2.595", "H -0.815 -1.687 -1.308", "H -2.054 0.085 -1.581", "H 0.707 -1.873 1.869", "H -0.827 -1.779 1.635", "H 0.805 -0.555 -0.825", "H -2.368 -0.758 0.480", "H -1.645 0.257 1.398", "H 0.068 -2.270 -0.168"], "saddle 2": ["O 1.636 -0.919 -0.577", "Ga 0.386 -0.045 -1.797", "O 0.316 -1.032 -3.343", "O 0.976 1.676 -2.087", "O -1.133 -0.073 -0.726", "Ga -1.349 -1.779 1.292", "O -0.097 -2.632 0.216", "Cl -3.457 -1.625 0.623", "Cl -1.470 -3.180 3.076", "F -0.722 -0.276 2.152", "O -1.594 2.095 0.832", "O 1.801 0.613 1.536", "O 1.025 2.952 0.322", "H 1.081 -1.691 -0.209", "H 0.007 -1.934 -3.174", "H 1.084 2.567 -0.588", "H 1.761 1.707 -2.655", "H -1.936 -0.260 -1.235", "H 0.198 -3.458 0.630", "H -1.483 1.644 1.685", "H -1.459 1.347 0.193", "H 1.606 1.509 1.159", "H 0.935 0.315 1.887", "H 0.081 2.803 0.560", "H 1.807 -0.324 0.228"], "the products' complex": ["O 1.337 -0.850 -0.604", "Ga 0.344 0.163 -1.928", "O 0.522 -0.959 -3.377", "O 1.152 1.825 -2.007", "O -1.378 0.515 -1.356", "Ga -1.300 -2.125 1.658", "O 0.036 -2.748 0.546", "Cl -3.174 -1.679 0.568", "Cl -1.673 -3.444 3.387", "F -0.647 -0.545 2.341", "O -1.492 1.820 1.013", "O 1.840 0.486 1.583", "O 1.036 2.881 0.524", "H 0.825 -1.641 -0.216", "H -0.054 -0.690 -4.109", "H 1.135 2.576 -0.413", "H 2.032 1.785 -2.409", "H -1.883 -0.293 -1.171", "H -0.266 -3.461 -0.038", "H -1.264 1.092 1.621", "H -1.491 1.374 0.124", "H 1.626 1.409 1.288", "H 1.024 0.174 2.022", "H 0.105 2.641 0.743", "H 1.610 -0.307 0.207"], "intermediate 2": ["O 2.601 -0.934 -0.146", "Ga 0.893 -0.361 -0.586", "O -0.320 -1.675 -0.089", "O 0.562 1.166 0.598", "O 0.713 0.232 -2.285", "Ga -0.706 0.797 -3.238", "O -2.794 -0.616 0.001", "Cl -0.095 1.371 -5.296", "Cl -2.415 -0.638 -3.370", "F -1.440 2.333 -2.511", "O 0.923 0.411 3.093", "O 2.712 -1.523 2.464", "O -1.873 1.964 0.140", "H 3.282 -0.297 -0.411", "H -0.062 -2.100 0.743", "H 0.661 0.919 1.571", "H -0.379 1.531 0.471", "H -3.056 -0.686 -0.933", "H -1.893 -1.043 0.020", "H 0.114 0.015 3.453", "H 1.546 -0.351 2.952", "H 2.713 -1.349 1.481", "H 2.402 -2.436 2.561", "H -2.300 1.070 0.125", "H -1.790 2.201 -0.809"], "saddle 3": ["O -0.249 1.608 1.294", "Ga 0.830 1.413 -0.223", "O 2.269 2.588 -0.195", "O -0.300 1.824 -1.645", "O 1.413 -0.353 -0.383", "Ga 2.388 -1.229 0.882", "O -0.205 -1.817 -1.560", "Cl 3.563 0.182 2.138", "Cl 3.678 -2.800 0.008", "F 1.243 -2.104 2.036", "O -2.818 1.044 -1.304", "O -1.171 -0.784 2.062", "O -2.216 -1.340 -0.301", "H 0.222 2.072 2.002", "H 2.966 2.255 0.390", "H -1.863 -1.167 0.628", "H 0.051 1.520 -2.495", "H -0.310 -1.504 -2.474", "H -1.882 1.376 -1.441", "H -3.214 1.656 -0.665", "H -2.522 -0.446 -0.639", "H 0.520 -1.185 -1.090", "H -0.358 -1.328 2.118", "H -0.831 0.128 1.836", "H -1.204 -1.607 -0.980"]}, "run_times": ["search by a learned potential (OrbMol-v2) plus a model of solvation (25 atoms): 561 s on 32 vCPUs (AMD EPYC).", "convergence of saddles, with the descents to their ends, by B3LYP-D4 in C-PCM water, in PySCF, 4 runs (25 atoms): 816 to 951 s each on 16 vCPUs (AMD EPYC, Intel Xeon).", "relaxation of the lowest candidates by B3LYP-D4 in C-PCM water, in PySCF, 4 runs (25 atoms): 531 to 882 s each on 16 vCPUs (AMD EPYC, Intel Xeon).", "search by a learned potential (OrbMol-v2) plus a model of solvation, 7 runs (10 to 25 atoms): 64 to 1,694 s each on 16 vCPUs (AMD EPYC, Intel Xeon).", "vibrations by B3LYP-D4 in C-PCM water, in PySCF, 7 runs (25 atoms): 507 to 930 s each on 32 vCPUs (AMD EPYC, Intel Xeon).", "def2-TZVPD single points in PySCF, in four functionals in SMD water, and in ωB97M-V also in C-PCM and a vacuum, 8 runs (25 atoms): 642 to 898 s each on 8 vCPUs (AMD EPYC, Intel Xeon).", "relaxation of the lowest candidates by B3LYP-D4 in C-PCM water, in PySCF (15 atoms): 342 s on 8 vCPUs (AMD EPYC).", "vibrations by B3LYP-D4 in C-PCM water, in PySCF (15 atoms): 307 s on 16 vCPUs (Intel Xeon).", "relaxation of the lowest candidates by B3LYP-D4 in C-PCM water, in PySCF, 4 runs (2 to 10 atoms): 12 to 149 s each on 4 vCPUs (AMD EPYC, Intel Xeon).", "vibrations by B3LYP-D4 in C-PCM water, in PySCF, 4 runs (2 to 10 atoms): 7 to 166 s each on 4 vCPUs (AMD EPYC, Intel Xeon).", "search by a learned potential (OrbMol-v2) plus a model of solvation, 3 runs (2 to 10 atoms): 11 to 220 s each on 4 vCPUs (AMD EPYC).", "def2-TZVPD single points in PySCF, in four functionals in SMD water, and in ωB97M-V also in C-PCM and a vacuum, 5 runs (2 to 15 atoms): 11 to 477 s each on 4 vCPUs (AMD EPYC, Intel Xeon)."]}